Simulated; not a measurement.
{"formula": "CaPd3Cu2", "space_group": "P6/mmm", "property": "Bader charges", "method": {"name": "r²SCAN, with Bader's analysis of the density", "program": "our DFT code", "known_error": "In our tests on over 100 crystals, our DFT code's and VASP's mean charges of an element differed by 0.01 e in the median, and by about 0.3 e at most, in perchlorates, where our DFT code's match a calculation with all the electrons."}, "notes": ["A Bader charge is not an oxidation state: in a salt it's usually smaller, and in an alloy it also counts how the atoms share the space.", "Our own script averages the atoms' charges, and gives any maximum of the density on a bond between two like atoms of a non-metal or metalloid to those atoms.", "Electrons between the atoms, as in an electride, count as an atom's unless the density has a maximum there."], "structure": {"cell": {"a": 5.346, "c": 4.073}, "sites": [["Ca", "1a", 0, 0, 0], ["Pd", "3g", 0.5, 0, 0.5], ["Cu", "2c", "1/3", "2/3", 0]], "relaxed_in": "r²SCAN", "starting_structure": "a calculated one from the Alexandria database"}, "values": {"mean_charges_e": {"Ca": 1.47, "Pd": -0.5, "Cu": 0.01}, "mean_basin_volumes_Å3": {"Ca": 13.9, "Pd": 19.8, "Cu": 13.8}}, "ground_state": {"method": "r²SCAN", "program": "our DFT code", "energy_above_hull_meV_per_atom": 44, "magnetic_order": "none"}, "run_times": {"this_property": ["Our DFT code, r²SCAN single point with Bader charges (6 atoms, 972 k-points): 15 s on 4 vCPUs (AMD EPYC)."]}}